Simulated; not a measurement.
{"material": "amorphous Si₇Ge₅Te₆₁Se₂₇", "nominal_atomic_percent": {"Ge": 5.0, "Se": 27.0, "Si": 7.0, "Te": 61.0}, "how_its_cells_were_made": "A learned potential (a NEP) cooled 6 melts of about 100 atoms (starting temperature 1200 K) at 0.7 K/ps, under 0.3 GPa, and another, PET-MAD, annealed them. VASP, in r²SCAN+rVV10 without spin, then relaxed each glass's atoms and volume at 0 K. The melts were cooled under a load, which was chosen to bring six trial glasses near their measured densities. So fast a quench leaves more disorder than a real glass has, and the composition may really crystallise or unmix.", "cell": "Number 6 of 6. One cell's values scatter about the glass's.", "atoms_in_the_cell": {"Ge": 5, "Se": 27, "Si": 7, "Te": 61}, "structure": {"method": "A learned potential's quench, last relaxed in r²SCAN+rVV10 by our DFT code.", "cubic_cell_side_angstrom": 15.046, "positions_angstrom": {"Ge": [[12.05, 12.95, 11.76], [13.87, 6.63, 0.83], [7.26, 9.33, 9.63], [7.23, 0.96, 14.54], [7.6, 11.79, 14.77]], "Se": [[9.96, 11.69, 14.73], [6.56, 1.05, 12.21], [11.21, 4.77, 3.91], [0.07, 12.22, 9.91], [9.69, 12.98, 11.71], [9.48, 8.72, 10.29], [14.38, 5.64, 10.5], [0.74, 4.0, 5.28], [1.43, 3.11, 8.84], [0.76, 13.87, 3.09], [9.58, 1.23, 14.38], [13.34, 6.17, 13.61], [14.41, 4.52, 1.8], [3.14, 5.73, 11.01], [8.64, 7.13, 2.55], [3.62, 0.1, 13.84], [13.26, 9.03, 9.26], [0.34, 7.4, 4.2], [12.04, 7.78, 1.85], [1.52, 7.11, 8.24], [6.76, 10.12, 1.22], [10.54, 5.39, 11.63], [0.92, 9.0, 11.51], [9.93, 8.03, 13.85], [10.36, 4.59, 0.31], [5.85, 7.63, 8.83], [12.85, 10.86, 12.63]], "Si": [[0.77, 5.32, 3.44], [11.08, 6.06, 13.76], [1.39, 5.26, 9.61], [15.02, 7.72, 9.84], [14.24, 10.36, 10.88], [9.08, 7.18, 11.9], [10.63, 6.01, 2.1]], "Te": [[9.57, 14.37, 9.45], [7.29, 5.26, 3.78], [1.44, 14.55, 7.58], [5.7, 9.83, 11.72], [0.82, 8.28, 0.67], [3.11, 12.49, 6.66], [4.46, 5.25, 6.11], [12.73, 0.95, 4.33], [7.72, 11.35, 8.06], [3.5, 1.45, 4.48], [3.19, 11.68, 0.79], [13.12, 1.35, 8.09], [1.06, 3.06, 13.22], [10.59, 1.72, 10.39], [6.89, 6.5, 6.57], [6.68, 6.32, 11.94], [0.32, 10.72, 6.04], [3.47, 8.81, 3.98], [9.41, 9.11, 4.88], [10.34, 7.2, 7.14], [12.51, 1.13, 1.55], [6.12, 1.72, 3.28], [9.21, 3.24, 3.51], [6.89, 13.94, 1.12], [10.27, 4.52, 7.71], [3.98, 11.45, 9.12], [14.3, 13.26, 5.93], [14.75, 1.94, 10.4], [11.49, 12.69, 3.52], [6.21, 14.44, 6.03], [7.18, 1.93, 7.16], [2.44, 6.23, 15.0], [4.67, 2.99, 7.79], [14.12, 13.88, 0.44], [6.53, 6.28, 14.68], [5.0, 8.49, 0.19], [8.82, 13.67, 5.2], [12.91, 3.92, 7.09], [3.14, 5.29, 2.5], [3.21, 14.41, 2.49], [5.92, 2.85, 0.78], [12.76, 13.1, 9.22], [0.56, 1.68, 4.0], [3.41, 0.46, 9.75], [2.16, 13.9, 12.19], [1.79, 10.93, 3.36], [13.11, 14.95, 13.1], [5.31, 10.14, 5.61], [6.31, 12.35, 12.57], [1.06, 11.96, 14.14], [13.23, 7.15, 5.84], [2.1, 1.55, 0.32], [10.16, 0.66, 6.51], [9.92, 14.98, 1.58], [8.27, 2.84, 11.66], [5.48, 13.72, 9.52], [3.57, 3.5, 12.18], [6.15, 12.15, 3.97], [10.29, 10.61, 7.07], [10.03, 10.8, 2.19], [12.75, 9.82, 5.13]]}}, "density": {"method": "The volume that VASP's r²SCAN+rVV10 gave after the learned potential's quench.", "known_error": "It was about 4% under the measured density in 32 chalcogenide glasses and films.", "g_per_cm3": 5.11}, "thermal_conductivity": {"method": "Calculated by the harmonic theory of Allen and Feldman, in r²SCAN+rVV10 without spin, by our plane-wave PAW DFT code. That relaxed the cell's atoms again at its volume, to 0.003 eV/Å, and found its force constants by perturbation theory, at 300 eV and Γ. They were interpolated to 4×4×4 wavevectors. The long-ranged forces of the Born charges are left out in this cell, where the filled and empty levels at that k-point, which may be a defect's, lie within 0.5 eV, and the levels there are smeared by 0.05 eV. A mode's diffusivity sums its couplings to the others by the heat flux, and we gave that sum's delta function a Gaussian's standard deviation of 0.29 meV, which is four spacings of the lower half of the modes. The modes have Bose–Einstein statistics, and the structure is frozen at every temperature. Anharmonicity, the long free paths of sound waves, any electrons' heat and a film's interfaces are left out.", "known_error": "It usually reads low, and it failed its check on changes. For about 35 chalcogenide glasses and films at room temperature, it gave a median of about 0.75 of the measured value, and 0.6 to 1.15 for eight in ten. Most bulk selenides read about 0.7, as did Ge₂Sb₂Te₅, the best-measured film, while one laboratory's films and two Te-rich glasses mostly read high. It followed the changes among bulk Ge–Ga–Se glasses, but among like tellurides it did worse than assuming none. Other temperatures are unchecked, and many such glasses soften or crystallise below 600 K.", "cautions": ["Some of these results are doubtful; see the notes after them."], "at_300_k_w_per_m_k": 0.134, "along_x_y_and_z_at_300_k_w_per_m_k": [0.136, 0.13, 0.135], "by_temperature_w_per_m_k": {"100 K": 0.128, "150 K": 0.131, "200 K": 0.133, "250 K": 0.134, "300 K": 0.134, "400 K": 0.134, "500 K": 0.135, "600 K": 0.135}, "notes_on_the_results": {"cautions": ["In this cell, some interpolated modes away from Γ are imaginary, and are left out."]}}, "run_times": ["r²SCAN+rVV10 relaxation, perturbation theory and Allen–Feldman sums in our DFT code (100 atoms): 3,725 s on 16 vCPUs (AMD EPYC)."]}